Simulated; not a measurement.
{"formula": "CrFeCo2", "space_group": "P4/mmm", "property": "magnetic moments under pressure", "method": {"name": "r²SCAN, from cells of slightly less and more volume with the shape and atoms relaxed, at 0 K", "program": "dft", "known_error": "In our tests of r²SCAN on three strongly magnetic metals, the net moment's fall with pressure was within 12% of the measured one in two of them, but three times too small in YFe₂, and in 29 crystals whose d ln m/d ln V was 1 or more, another meta-GGA found no magnetic order in half, and typically differed by a factor of two in the rest."}, "notes": ["The remaining notes are on the crystal's structure and ground state.", "r²SCAN puts the magnetic metals Cr, Fe and Co too low in energy beside many of their compounds, so one that has been made can seem unstable, most of all where that element is among its competing phases.", "r²SCAN can give a metal moments that are too large, or that the real one lacks, and can choose the wrong order."], "values": {"log_moment_slope_with_log_volume": 1.09, "hydrostatic_bulk_modulus_GPa": 163}, "structure": {"cell": {"a": 3.569, "c": 3.584}, "sites": [["Cr", "1a", 0, 0, 0], ["Fe", "1c", 0.5, 0.5, 0], ["Co", "2e", 0, 0.5, 0.5]], "relaxed_in": "r²SCAN", "starting_structure": "a calculated one from the Alexandria database"}, "ground_state": {"method": "r²SCAN", "program": "dft", "energy_above_hull_meV_per_atom": 203, "magnetic_order": "ferrimagnetic"}, "notes_on_the_results": {"notes": ["With 2% less and more volume (steps of 0.02 in ln V), and the shape and atoms relaxed, in the same magnetic order, the pressure changes by +3.41 and −3.10 GPa, which is a bulk modulus of 163 GPa. Each 1% of volume changes a by 0.29% and c by 0.42%.", "The integral of the spin density's size, which is 2.24 μB per atom, changes by −2.23% when squeezed and by +2.14% when stretched, so d ln m/d ln V is 1.09. The net moment changes by −0.002 and +0.002 μB per formula unit."]}, "run_times": {"this_property": ["r²SCAN relaxation in a fixed cell, 7 runs (4 atoms, 4,394 k-points, spin-polarised, 1 step): 8 to 25 s each on 16 vCPUs, summing to 1.9 min."]}}